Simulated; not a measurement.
{"formula": "Y3Cu2Ag4", "space_group": "C2/m", "property": "Bader charges", "method": {"name": "r²SCAN, with Bader's analysis of the density", "program": "our DFT code", "known_error": "In our tests on over 100 crystals, our DFT code's and VASP's mean charges of an element differed by 0.01 e in the median, and by about 0.3 e at most, in perchlorates, where our DFT code's match a calculation with all the electrons."}, "notes": ["Sites are numbered by element in the order of the structure's list, and are given only where an element's atoms differ by 0.05 e or more.", "A Bader charge is not an oxidation state: in a salt it's usually smaller, and in an alloy it also counts how the atoms share the space.", "Our own script averages the atoms' charges, and gives any maximum of the density on a bond between two like atoms of a non-metal or metalloid to those atoms.", "Electrons between the atoms, as in an electride, count as an atom's unless the density has a maximum there."], "structure": {"cell": {"a": 10.584, "b": 4.44, "c": 8.793, "beta": 115.75}, "sites": [["Y", "2a", 0, 0, 0], ["Y", "4i", 0.3201, 0, 0.3556], ["Cu", "4i", 0.4111, 0, 0.739], ["Ag", "4i", 0.03, 0, 0.3633], ["Ag", "4i", 0.2778, 0, 0.9291]], "relaxed_in": "r²SCAN", "starting_structure": "a calculated one from the Alexandria database"}, "values": {"mean_charges_e": {"Y": 1.67, "Cu": -0.69, "Ag": -0.91}, "charges_of_unlike_sites_e": {"Ag1": -0.99, "Ag2": -0.83}, "mean_basin_volumes_Å3": {"Y": 16.4, "Cu": 19.7, "Ag": 24.3}}, "ground_state": {"method": "r²SCAN", "program": "our DFT code", "energy_above_hull_meV_per_atom": 65, "magnetic_order": "none"}, "run_times": {"this_property": ["Our DFT code, r²SCAN single point with Bader charges (9 atoms, 480 k-points): 16 s on 16 vCPUs (AMD EPYC)."]}}